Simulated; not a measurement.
{"film": "amorphous In–Ga–Zn oxide (In:Ga:Zn = 2:3:1)", "defect": "two H in an oxygen vacancy", "method": "Plane-wave PAW DFT in VASP 6.6.1, with the potentials In_d, Ga_d_GW, Zn, O and H, at 450 eV, in a periodic amorphous cell of about 72 metal atoms, made self-consistent at the one k-point (¼, ¼, ¼). Each run begins with a rough one in PBEsol, which in a charged cell gives a BRMIX warning, as it starts from neutral atoms. Every run is a single point at a structure that r²SCAN relaxed in our DFT code, in a cell that a learned potential had quenched. A defect's structure is a minimum from a search about one site. It needn't be the lowest there, nor its charge the stable one. The cell has one defect for about 100 O, and a uniform background cancels any charge. Its O are matched to the perfect film's by the least movement, which also names any vacant site, and a distance from the defect is from the nearest of that site and its H. r²SCAN and LAK are meta-GGAs, and HSE06 is a screened hybrid. A shift is a core electron's binding energy, as XPS sees it, less its element's mean in the perfect cell. An initial-state shift has no hole, and is that of the depth of r²SCAN's 1s level, for the metals too. A shift with the hole comes from the cost in total energy of taking an electron from one atom's O 1s, In 3d, Ga 2p or Zn 2p shell and out of the cell, while the valence electrons relax, without spin, and the atoms and the other core electrons are held. That cost less the 1s level's depth is set against its mean over eight O, or two atoms of that metal, drawn at random from the perfect cell, and the difference is added to the initial-state shift. A defect's cell is aligned with the perfect one on the levels of the half of the atoms that lie furthest from the defect. The atoms described are any hydroxyl's O, the nearest metal to any H on metal and, where electrons are trapped, the nearby metal or pair of metals whose spheres gain most s electrons in r²SCAN. Beside an H, those must also match the metals that hold the electrons in our DFT code. If that leaves no O or no metal, the most changed one is added, which is that within 4 Å whose 1s level the defect moves most, up or down. In, Ga and Zn count as bonded to O within 2.65, 2.35 and 2.5 Å, and to H within 2.45, 2.2 and 2.25, and H to O within 1.3.", "film's_making": "The film is modelled by 8 cubic, periodic and stoichiometric cells of 174 atoms, with no surface and no hydrogen of their own. A learned potential cooled each from a melt, at 10 K/ps from 1,900 to 700 K, at no pressure. r²SCAN relaxed the cells to zero pressure, though a cube keeps a shear stress of about 1 GPa, and aged them: it put a vacancy (neutral, and +2) or a proton at each O, or a hydride beside each metal atom, relaxed, undid that and relaxed again, and kept any form that was over 0.04 eV lower with no O–O or metal–metal bond. A wider search can still find lower ones. A sputtered or ALD film isn't made so, and its structure may differ.", "known_errors": "An initial-state shift can have the wrong sign beside a defect: in our first 450 or so defects, r²SCAN's hole added 0.4 to 1.0 eV at a hydroxyl, and took 0.3 to 1.0 eV from a metal with trapped electrons, 0.2 ± 0.1 from a hydride's metal and 0.1 ± 0.2 from an O beside a vacancy. Beside a charged defect that was alone, with no free carriers, the shifts would be roughly 0.2 eV higher for each positive charge and lower for each negative one, which can be 100% of them, and that isn't added. The few drawn atoms leave the zero of the shifts with a hole unsure by about 0.04 eV, or 8% of a shift of 0.5 eV. In five defects' cells, a cutoff of 600 eV or four k-points moved r²SCAN's shifts by at most 0.01 eV, or 2% of their mean size. Between gases, such shifts were within about 5% of those of PySCF with all electrons, though each metal had only two or three gases. No larger cell was tried, and no second code has repeated a film.", "lab_check": "Against hydroxyls' measured O 1s shifts in eight crystalline hydroxides and oxyhydroxides, r²SCAN's were 14% (0.16 eV) off on average, mostly too small, which passes our bar of 25%. LAK's and HSE06's were 12% off. In amorphous InGaZnO₄, ZnGa₂O₄ and ZnAl₂O₄, seven separations of O 1s from a metal's line, less the same in that metal's own oxide, were 92% (0.23 eV) off in r²SCAN, which misses that bar, though the sources themselves scatter by 0.1 to 0.3 eV. The shifts of metal–metal bonds in GaSe and InSe had the right sign and were 33% too small, but are too few for a test. No shift at a vacancy or a hydride was checked.", "series": "XPS shifts: pairs of H in oxygen vacancies in amorphous In–Ga–Zn oxide (In:Ga:Zn = 2:3:1)", "cell": {"name": "cell 4, site 168", "atoms_with_no_defect": "In24 Ga36 Zn12 O102", "side_Å": 13.04, "film's_density_g/cm³": 5.81}, "charge": "0", "hydrogen_is": "two H on metals", "metals_about_the_vacant_site_in_the_perfect_film": "In2Ga", "atoms_within_4_Å_of_the_defect_or_described_below,_by_their_numbers_in_this_cell,_xyz_in_Å": "the vacant site: -0.91 0.53 -0.85; H 173: 0.00 0.00 0.00; H 174: -1.83 0.04 -1.57; Ga 50: -1.38 -1.25 -0.75; In 21: 0.83 1.51 -0.06; In 7: -3.06 1.60 -1.59; O 170: -2.44 1.88 0.37; O 141: -1.72 -1.38 1.13; O 72: -1.92 1.96 -3.26; O 126: -2.98 -2.24 -0.89; O 140: -0.05 -2.20 -1.50; O 114: 0.72 2.57 -1.86; Ga 30: -0.08 1.81 -3.38; O 100: 2.79 0.93 0.41; Zn 64: -2.65 0.43 1.61; O 122: -4.87 0.59 -1.77; In 16: -0.43 -1.05 2.93; O 82: 0.32 0.08 -3.88; O 81: 1.03 2.71 1.55; O 148: 2.61 -0.79 -1.98; O 104: -1.36 0.79 3.05; Zn 61: 1.11 -1.48 -2.90; Ga 42: 3.43 -0.63 -0.38; Ga 26: -3.80 -2.72 -2.49; O 132: 1.54 -0.21 3.25; O 95: -3.22 -2.16 -4.13; In 10: 2.60 1.57 2.55", "atoms": [{"line": "O 1s of atom 170", "is": "the most changed O within 4 Å", "neighbours_(and_how_many_O_each_metal_has)": "Zn at 1.93 Å (4 O), In at 2.08 Å (4 O), In at 2.10 Å (5 O)", "from_the_defect_Å": 2.38, "in_the_perfect_film": "Zn at 1.88 Å (4 O), In at 2.07 Å (5 O), In at 2.09 Å (6 O)", "moved_from_there_Å": 0.55, "initial-state_shift_in_r²SCAN_eV": 0.2, "of_which_the_change_from_the_perfect_film_eV": 0.57, "shift_with_the_hole_eV": {"r²SCAN": 0.0, "LAK": 0.02, "HSE06": 0.0}}, {"line": "In 3d of atom 21", "is": "the nearest metal to an H on metal", "neighbours": "O at 2.03, 2.09 and 2.10 Å; H at 1.72 Å; nearest metal In at 3.16 Å", "from_the_defect_Å": 1.72, "in_the_perfect_film": "O at 2.01, 2.02, 2.05 and 2.10 Å; nearest metal In at 3.23 Å", "moved_from_there_Å": 0.19, "initial-state_shift_in_r²SCAN_eV": 0.32, "of_which_the_change_from_the_perfect_film_eV": 0.34, "shift_with_the_hole_eV": {"r²SCAN": 0.19, "LAK": 0.18, "HSE06": 0.22}}, {"line": "Ga 2p of atom 50", "is": "the nearest metal to an H on metal", "neighbours": "O at 1.80, 1.89 and 1.92 Å; H at 1.59 and 2.01 Å; nearest metal Ga at 2.91 Å", "from_the_defect_Å": 1.59, "in_the_perfect_film": "O at 1.79, 1.82, 1.83 and 1.95 Å; nearest metal Ga at 3.13 Å", "moved_from_there_Å": 0.07, "initial-state_shift_in_r²SCAN_eV": 0.33, "of_which_the_change_from_the_perfect_film_eV": 0.46, "shift_with_the_hole_eV": {"r²SCAN": 0.1, "LAK": 0.05, "HSE06": 0.1}}], "other_atoms_within_4_Å": {"columns": "the atom (and its neighbours), its distance from the defect in Å, its initial-state shift in r²SCAN, and the change in that from the perfect film, in eV", "rows": ["In 7 (4 O and 1 H, was 6 O) 1.99 0.14 0.32", "O 141 (InGa2Zn) 2.48 0.62 -0.43", "O 72 (InGaZn) 2.56 -0.10 0.24", "O 126 (Ga3, was InGa2) 2.64 0.28 0.57", "O 140 (GaZn2) 2.67 -0.18 -0.12", "O 114 (InGa2) 2.80 0.86 0.35", "Ga 30 (4 O) 2.95 0.10 0.17", "O 100 (In3Ga, was In2Ga) 2.97 -0.17 0.08", "Zn 64 (4 O) 3.02 0.24 0.10", "O 122 (In2Ga) 3.10 0.11 0.36", "In 16 (5 O) 3.14 0.02 -0.16", "O 82 (Ga2Zn) 3.15 0.19 0.16", "O 81 (In3) 3.29 -0.46 -0.06", "O 148 (GaZn2) 3.37 -0.71 -0.07", "O 104 (InGaZn) 3.43 -0.23 -0.17", "Zn 61 (4 O) 3.44 -0.42 -0.03", "Ga 42 (4 O) 3.51 -0.33 0.17", "Ga 26 (4 O) 3.52 -0.07 0.22", "O 132 (In2Ga) 3.60 0.06 0.25", "O 95 (Ga2Zn) 3.65 -0.01 0.36", "In 10 (6 O) 3.97 -0.20 -0.03"]}, "initial-state_shifts_in_r²SCAN_of_the_cell's_101_O": {"mean_change_from_the_perfect_film_of_the_14_within_4_Å_eV": 0.15, "greatest_eV": {"here": 0.86, "at_the_same_sites_in_the_perfect_film": 1.05}, "number_over_+0.8_eV": {"here": 2, "at_the_same_sites_in_the_perfect_film": 1}}, "mean_seconds_for_one_hole_on_16_vCPUs,_with_the_last_two_starting_from_r²SCAN's_orbitals": {"the start in PBEsol": 279, "r²SCAN": 540, "LAK": 674, "HSE06": 3122}, "run_times": ["r²SCAN ground state, with core levels and field gradients, in VASP, 2 runs (174 to 175 atoms): 665 to 818 s each on 16 vCPUs (AMD EPYC, Intel Xeon).", "single points with a core hole in r²SCAN, then LAK, then HSE06, in VASP, 3 runs (175 atoms): 3,651 to 6,413 s each on 16 vCPUs (AMD EPYC, Intel Xeon).", "LAK ground state, with core levels and field gradients, in VASP (175 atoms): 673 s on 16 vCPUs (AMD EPYC).", "HSE06 ground state, with core levels and field gradients, in VASP (175 atoms): 3,256 s on 16 vCPUs (Intel Xeon)."]}